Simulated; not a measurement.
{"material": "amorphous SiO₂/largely crystalline HfO₂ with an oxide layer of 50% La and 50% Zr, at 3.6×10¹⁴ cations/cm²", "family": "thinner and thicker dipole layers between amorphous silica and largely crystalline hafnia", "design": {"dopant": "La", "codopant": "Zr", "share": 50, "cations": 4}, "added_cations_1e14_per_cm2": {"La": 1.81, "Zr": 1.81}, "method": "Learned potentials made this structure. NEP89 quenched the two films, and PET-MAD relaxed them, and then, with every mass set to 25 u, melted the middle of the stack at 5000 K, held it at 3200 K for 4.5 ps, cooled it to 1400 K in 9 ps and then to 100 K, and relaxed it. r²SCAN at 500 eV (PAW, Γ point, dipole correction) then relaxed it for up to 12 steps, towards 0.12 eV/Å. Atoms tagged 0 stayed where the potentials put them, and those tagged 2 moved as one body. The undoped stacks' and crystalline oxides' values were calculated beforehand in the DFT code, with the same PAW files. A threshold shift is the vacuum step of a blank, which is the same stack with a layer of HfO₂, less this stack's. The blank's layer has as many cations as this one. What HSE06 adds to the blank is taken from a blank with eight. No cell was tested for whether bonds still join the silica to the hafnia.", "check_against_measurements": "At this dose the method failed its check. With La, Al and Y, mean shifts from the blank were 0.165 V off, where predicting no shift gives 0.166, though the three came out in the measured order. From the stack with no layer, which wasn't the check's zero, they were 0.05 V off. The measured values were interpolated or scaled from other doses, and the other elements and quantities are unchecked at this one. Measured with La alone, in other stacks: −55 mV for each 10¹⁴/cm² (Suarez-Segovia et al., IEEE Electron Device Letters), and −0.35 V from a cap of unknown dose (Sato et al., VLSI Symposium 2008). No measured shift was compared for Zr.", "limits": "There is no silicon channel, gate metal or fixed charge, and the layer was put at the interface by hand. The potentials have no explicit long-range electrostatics. PET-MAD's energies favour large dipoles more than r²SCAN's do, so it probably exaggerates differences between layers. The slab's free faces can set its gap. The melt's height is fixed by an assumed volume for each oxide, which the added thickness mostly repeats.", "note": "This is one small glass. Its step scatters from glass to glass by 0.6 to 1.2 V, depending on the layer, so only the mean of many is a prediction. A state's shares are as the DFT code divides it among the atoms, and another division would give other shares.", "zero_of_the_shifts": "The blank only adds HfO₂ to HfO₂, which should shift nothing, yet its vacuum step lies 0.21 ± 0.05 V from that of the stack with no layer, for an unknown cause. So the zero of these shifts is unsure by about that much, and those from the blank were mostly more negative than the measured ones.", "threshold_shift_of_all_cells_V": {"mean": -0.257, "standard_error": 0.071, "cells": 127, "mean_from_the_stack_with_no_layer": -0.046}, "r2SCAN": {"vacuum_step_hafnia_less_silica_eV": -1.778, "slab_gap_eV": 4.24, "highest_filled_state_shares": {"O": 0.95, "Si": 0.02, "Hf": 0.01, "Zr": 0.0, "La": 0.02}, "lowest_empty_state_shares": {"O": 0.31, "Si": 0.01, "Hf": 0.11, "Zr": 0.57, "La": 0.01}, "threshold_shift_V": 0.39, "largest_force_left_eV_per_angstrom": 0.09, "dopants": {"La": {"effective_coordination_number": 6.03, "oxygen_bond_angstrom": 2.434, "share_of_its_oxygens_on_Si": 0.46, "share_of_its_oxygens_on_Hf": 0.69}, "Zr": {"effective_coordination_number": 4.77, "oxygen_bond_angstrom": 2.081, "share_of_its_oxygens_on_Si": 0.5, "share_of_its_oxygens_on_Hf": 0.6}}, "Si_O_Si_bridges": 41, "oxygens_on_one_Si": 14, "O_O_bonds": 0}, "structure_from_the_learned_potentials": {"cell_angstrom": [10.5, 10.5, 28.0], "elements": "O O Si O Si O O O O O Si Si O O O O O O O Si O O Si O O O O O Si O O O O Si O Si O Si O O Si O O O Si O O O Si O Si Si Si Si Si O O O O O O O O O Si Si Si Si O Si O Si O O O Hf O O O O O O O Hf Hf O O O O O Hf Hf O O O O O O Hf Hf O O Hf O Hf O O Hf Hf O Hf Hf O O Hf O Hf O O Hf O O O O O O Hf O Hf O O Hf O O O Hf O Hf Hf O O Hf Hf O O Zr Zr O O O O La O La O", "tags": "11101100100001111100010011001010101110101001101101000000001100000111111121221212111222211121221111211111122112211222122221212222112211121122211211111111111", "positions_angstrom": [[3.595, 1.488, 12.791], [10.364, 4.03, 9.56], [1.061, 0.617, 9.177], [2.556, 7.418, 8.776], [0.055, 8.77, 14.173], [7.703, 1.225, 14.934], [2.048, 0.667, 7.95], [3.734, 3.728, 6.016], [1.326, 9.666, 9.856], [0.396, 8.59, 7.732], [4.088, 7.032, 8.426], [5.14, 9.681, 6.897], [4.251, 5.845, 7.339], [1.291, 9.8, 14.562], [9.299, 2.11, 10.76], [10.353, 1.707, 15.138], [0.315, 7.338, 10.12], [9.59, 5.91, 11.946], [7.866, 5.01, 7.627], [4.957, 4.532, 6.7], [5.914, 10.472, 8.099], [8.016, 0.05, 9.657], [1.022, 4.642, 8.59], [4.654, 8.32, 7.636], [5.302, 6.844, 14.547], [6.167, 8.925, 10.154], [7.579, 8.41, 7.928], [7.849, 2.363, 8.366], [9.167, 0.576, 15.198], [9.134, 9.117, 5.855], [10.489, 7.653, 15.332], [1.551, 3.405, 7.678], [6.98, 4.003, 10.074], [1.189, 8.236, 9.08], [5.72, 9.584, 13.684], [0.335, 6.941, 11.705], [4.917, 7.602, 12.092], [7.139, 3.821, 8.446], [3.536, 0.488, 15.193], [9.204, 5.132, 5.484], [0.239, 2.906, 10.702], [6.347, 9.361, 5.822], [3.873, 10.435, 6.224], [2.222, 4.903, 9.673], [8.024, 6.126, 12.379], [7.524, 7.031, 5.741], [6.215, 2.355, 12.275], [9.276, 9.778, 14.264], [2.306, 0.413, 6.366], [1.346, 1.785, 10.25], [7.704, 5.474, 6.078], [7.001, 9.549, 8.922], [0.225, 5.644, 5.872], [2.143, 3.384, 6.136], [7.676, 8.526, 6.302], [5.615, 3.677, 7.917], [6.231, 4.824, 5.672], [2.024, 1.841, 5.632], [4.964, 6.657, 9.716], [10.095, 0.935, 8.554], [0.423, 7.21, 5.416], [0.58, 5.734, 7.465], [1.295, 9.807, 5.7], [1.266, 4.502, 5.307], [0.193, 8.676, 6.14], [5.858, 7.489, 10.786], [6.251, 3.812, 11.526], [8.766, 1.434, 9.339], [7.132, 4.744, 12.58], [4.934, 8.173, 13.602], [2.784, 8.733, 16.582], [2.788, 9.532, 15.137], [9.114, 6.932, 20.858], [2.122, 0.735, 17.253], [7.364, 9.685, 22.632], [5.617, 8.396, 22.252], [3.977, 0.421, 18.985], [2.119, 4.412, 20.669], [1.052, 3.501, 12.001], [3.868, 2.002, 22.691], [7.296, 5.173, 18.883], [4.737, 4.414, 11.48], [5.097, 2.583, 15.235], [9.12, 3.153, 22.256], [0.366, 0.568, 21.158], [5.622, 4.404, 20.672], [0.37, 2.002, 22.685], [3.689, 3.145, 18.467], [0.323, 0.442, 19.01], [5.755, 7.874, 17.344], [9.115, 8.397, 22.251], [9.22, 9.606, 18.538], [3.862, 9.686, 22.626], [7.366, 7.244, 22.679], [6.01, 2.668, 17.742], [8.827, 2.788, 17.317], [3.836, 5.687, 19.012], [5.499, 0.213, 16.938], [7.366, 5.813, 21.152], [7.171, 2.718, 16.141], [7.397, 10.384, 19.002], [4.804, 5.238, 16.706], [5.579, 9.551, 18.507], [1.808, 3.172, 16.565], [2.192, 9.693, 18.559], [3.863, 7.246, 22.678], [3.866, 4.442, 22.624], [2.059, 4.352, 18.331], [0.366, 1.812, 17.271], [0.362, 9.688, 22.623], [3.864, 5.815, 21.152], [5.406, 4.363, 18.568], [3.28, 4.371, 13.761], [7.37, 2.0, 22.693], [3.867, 0.568, 21.164], [0.368, 4.443, 22.62], [3.88, 7.064, 17.39], [5.62, 9.655, 20.674], [2.117, 6.935, 20.854], [5.62, 3.15, 22.259], [2.119, 1.682, 20.87], [9.425, 0.161, 16.786], [5.616, 6.929, 20.862], [0.617, 8.466, 18.458], [2.114, 9.658, 20.668], [9.118, 4.407, 20.669], [2.119, 3.154, 22.254], [5.619, 1.679, 20.877], [2.755, 4.719, 11.598], [6.988, 4.494, 15.368], [9.117, 1.683, 20.872], [7.368, 0.565, 21.165], [0.32, 5.678, 19.0], [2.061, 6.033, 17.078], [3.757, 8.374, 18.888], [2.115, 8.398, 22.248], [9.376, 5.466, 16.849], [4.089, 1.559, 17.1], [0.365, 5.817, 21.147], [7.371, 4.441, 22.627], [9.11, 9.658, 20.672], [9.196, 4.399, 18.521], [0.196, 6.941, 17.199], [0.367, 7.247, 22.674], [7.283, 6.828, 11.103], [5.257, 1.11, 13.584], [4.998, 4.786, 14.715], [7.984, 6.979, 13.721], [0.422, 3.182, 18.741], [8.786, 7.935, 17.637], [3.416, 8.496, 14.077], [7.559, 6.864, 15.89], [1.785, 6.329, 12.079], [1.988, 2.358, 14.114], [0.147, 8.24, 12.666]]}, "structure_after_r2SCAN": {"cell_angstrom": [10.5, 10.5, 28.0], "elements": "O O Si O Si O O O O O Si Si O O O O O O O Si O O Si O O O O O Si O O O O Si O Si O Si O O Si O O O Si O O O Si O Si Si Si Si Si O O O O O O O O O Si Si Si Si O Si O Si O O O Hf O O O O O O O Hf Hf O O O O O Hf Hf O O O O O O Hf Hf O O Hf O Hf O O Hf Hf O Hf Hf O O Hf O Hf O O Hf O O O O O O Hf O Hf O O Hf O O O Hf O Hf Hf O O Hf Hf O O Zr Zr O O O O La O La O", "tags": "11101100100001111100010011001010101110101001101101000000001100000111111121221212111222211121221111211111122112211222122221212222112211121122211211111111111", "positions_angstrom": [[3.354, 2.039, 12.534], [10.307, 4.05, 9.488], [1.05, 0.618, 9.172], [2.556, 7.418, 8.776], [-0.233, 9.064, 13.885], [7.254, 1.377, 14.68], [2.048, 0.667, 7.95], [3.734, 3.728, 6.016], [1.326, 9.668, 9.857], [0.396, 8.59, 7.732], [4.088, 7.032, 8.426], [5.14, 9.681, 6.897], [4.251, 5.845, 7.339], [0.958, 10.167, 14.235], [9.248, 2.133, 10.735], [9.882, 1.972, 14.862], [0.269, 7.319, 10.04], [9.573, 6.03, 11.964], [7.866, 5.01, 7.627], [4.957, 4.532, 6.7], [5.914, 10.472, 8.099], [8.005, 0.042, 9.674], [1.022, 4.642, 8.59], [4.654, 8.32, 7.636], [4.894, 7.087, 14.359], [6.164, 8.898, 10.123], [7.579, 8.41, 7.928], [7.849, 2.363, 8.366], [8.75, 0.79, 14.881], [9.134, 9.117, 5.855], [10.275, 8.0, 15.079], [1.551, 3.405, 7.678], [6.849, 4.071, 10.057], [1.189, 8.236, 9.08], [5.315, 9.798, 13.472], [0.288, 7.039, 11.639], [4.668, 7.751, 11.907], [7.139, 3.821, 8.446], [3.197, 0.726, 14.861], [9.204, 5.132, 5.484], [0.168, 2.942, 10.634], [6.347, 9.361, 5.822], [3.873, 10.435, 6.224], [2.208, 4.886, 9.694], [8.013, 6.146, 12.406], [7.524, 7.031, 5.741], [6.108, 2.397, 12.14], [8.956, 10.03, 13.899], [2.306, 0.413, 6.366], [1.287, 1.812, 10.236], [7.704, 5.474, 6.078], [7.001, 9.549, 8.922], [0.225, 5.644, 5.872], [2.143, 3.384, 6.136], [7.676, 8.526, 6.302], [5.615, 3.677, 7.917], [6.231, 4.824, 5.672], [2.024, 1.841, 5.632], [4.96, 6.593, 9.694], [10.078, 0.915, 8.548], [0.423, 7.21, 5.416], [0.58, 5.734, 7.465], [1.295, 9.807, 5.7], [1.266, 4.502, 5.307], [0.193, 8.676, 6.14], [5.774, 7.496, 10.768], [6.313, 3.905, 11.59], [8.75, 1.416, 9.331], [7.442, 4.621, 12.525], [4.553, 8.382, 13.381], [2.411, 9.019, 16.264], [2.43, 9.788, 14.817], [8.677, 7.232, 20.542], [1.688, 1.003, 16.902], [6.928, 9.985, 22.315], [5.18, 8.696, 21.936], [3.532, 0.719, 18.672], [1.682, 4.712, 20.352], [0.906, 3.627, 11.915], [3.432, 2.302, 22.374], [6.881, 5.488, 18.537], [4.856, 4.685, 12.022], [4.7, 2.815, 15.007], [8.684, 3.453, 21.94], [-0.071, 0.868, 20.841], [5.186, 4.704, 20.355], [-0.067, 2.302, 22.369], [3.256, 3.448, 18.147], [-0.118, 0.725, 18.692], [5.342, 8.18, 17.096], [8.678, 8.697, 21.934], [8.799, 9.852, 18.223], [3.425, 9.986, 22.31], [6.929, 7.544, 22.362], [5.582, 2.918, 17.53], [8.39, 3.016, 17.082], [3.412, 5.974, 18.709], [5.095, 0.52, 16.64], [6.929, 6.113, 20.835], [6.733, 2.862, 15.921], [6.978, 10.653, 18.682], [4.504, 5.557, 16.439], [5.15, 9.851, 18.2], [1.351, 3.438, 16.302], [1.769, 9.968, 18.228], [3.427, 7.546, 22.361], [3.429, 4.742, 22.307], [1.624, 4.636, 18.031], [-0.097, 2.083, 17.002], [-0.075, 9.988, 22.306], [3.428, 6.115, 20.835], [4.987, 4.653, 18.249], [2.837, 4.587, 13.74], [6.934, 2.3, 22.376], [3.43, 0.868, 20.848], [-0.069, 4.743, 22.303], [3.478, 7.328, 17.079], [5.183, 9.955, 20.357], [1.68, 7.235, 20.538], [5.184, 3.45, 21.942], [1.682, 1.982, 20.553], [9.008, 0.369, 16.466], [5.179, 7.229, 20.545], [0.201, 8.747, 18.15], [1.677, 9.958, 20.352], [8.682, 4.707, 20.352], [1.682, 3.454, 21.938], [5.183, 1.979, 20.56], [2.687, 4.76, 11.634], [6.596, 4.622, 15.138], [8.68, 1.983, 20.556], [6.931, 0.865, 20.848], [-0.106, 5.966, 18.701], [1.664, 6.303, 16.782], [3.317, 8.659, 18.578], [1.678, 8.698, 21.931], [9.019, 5.697, 16.542], [3.66, 1.851, 16.838], [-0.071, 6.117, 20.83], [6.934, 4.741, 22.31], [8.674, 9.958, 20.355], [8.779, 4.669, 18.216], [-0.199, 7.211, 16.889], [-0.07, 7.547, 22.357], [7.134, 6.782, 11.187], [4.914, 1.336, 13.373], [4.658, 4.97, 14.358], [7.822, 7.023, 13.713], [-0.008, 3.46, 18.466], [8.391, 8.175, 17.331], [3.006, 8.726, 13.751], [7.046, 6.965, 15.803], [1.734, 6.405, 12.005], [1.581, 2.509, 13.977], [0.027, 8.429, 12.44]]}, "run_times": ["melt and quench of 2 cells with the learned potential PET-MAD, 64 runs (155 atoms): 3,767 to 5,596 s each on 4 vCPUs (AMD EPYC, Intel Xeon).", "r²SCAN relaxation, 128 runs (155 atoms): 109 to 782 s each on 16 vCPUs (AMD EPYC, Intel Xeon).", "HSE06 single point, 3 runs (155 atoms): 532 to 714 s each on 16 vCPUs (AMD EPYC, Intel Xeon)."]}